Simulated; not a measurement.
{"formula": "K3SbO3", "space_group": "P2_13", "property": "refractive index and optical absorption", "method": {"name": "r²SCAN by independent particles, moved to HSE06's gap, without excitons, local fields, phonons or spin–orbit coupling", "program": "dft", "known_error": "In our tests on 54 crystals with direct gaps over 1.2 eV, it missed the refractive index measured below the gap by 3% on average, while Abbe numbers were about a quarter too high, and absorption near the edge was often only half the measured."}, "notes": ["Coordinates of k are in the reciprocal axes of the conventional cell.", "The remaining notes are on the crystal's structure and ground state.", "The gap in r²SCAN is typically 20 to 30% too narrow, by our tests."], "values": {"refractive_index_at_long_wavelengths": 1.75, "electronic_permittivity": 3.05, "refractive_index_at_589_nm": 1.79, "abbe_number": 22, "onset_of_direct_absorption_at_1_per_μm_eV": 4.41, "onset_above_band_gap_eV": 0.0, "onset_of_direct_absorption_at_10_per_μm_eV": 4.44, "direct_absorption_at_589_nm_per_μm": 0, "efficiency_of_an_ideal_solar_cell_0.5_μm_thick_by_direct_absorption_percent": 0.0}, "structure": {"cell": {"a": 8.36}, "sites": [["K", "4a", 0.0238, 0.0238, 0.0238], ["K", "4a", 0.284, 0.284, 0.284], ["K", "4a", 0.7893, 0.7893, 0.7893], ["Sb", "4a", 0.5141, 0.5141, 0.5141], ["O", "12b", 0.0054, 0.2138, 0.4416]], "relaxed_in": "r²SCAN", "starting_structure": "a measured one from the Crystallography Open Database"}, "ground_state": {"method": "r²SCAN", "program": "dft", "energy_above_hull_meV_per_atom": 0, "magnetic_order": "none"}, "notes_on_the_results": {"notes": ["Every transition is moved up by 0.70 eV, which makes the least direct gap 4.41 eV, as in HSE06. That is also its band gap.", "The transition across r²SCAN's least direct gap, at a point near k = (0.47, 0.47, 0.4), is allowed: its Kane energy 2|p|²/m is 1.02 eV, as a mean over polarisations. Several states lie at each end, and the Kane energy is summed over those at one end. Another strong transition lies only 0.09 eV higher, and isn't counted.", "Up to 11 eV, the mean ε₂, smoothed, has 7 peaks, of which the lowest in energy and the most prominent are 2.5 at 4.8 eV, 3.8 at 5.4 eV, 3.2 at 6.3 eV and 3.6 at 7.8 eV.", "The onsets share the error of HSE06's gap. In our tests on crystals other than halides to which it gave 4 to 6 eV, HSE06 missed 14 measured band gaps by 0.4 eV on average, nearly always too narrow, and 28 edges of absorption by as much, either way.", "The remaining notes are on the crystal's structure and ground state.", "An estimate puts this formula's other structure higher. It rests on a stored DFT result in the DFT code's r²SCAN+rVV10, shifted by a fit to the scale of the DFT code's r²SCAN. Only the shift depends on a structure that a learned potential relaxed."]}, "run_times": {"this_property": ["HSE06 single point with band energies (28 atoms, 3×3×3 k-mesh, bands at 5 k-points): 1.9 min on 16 vCPUs (AMD EPYC).", "r²SCAN single point with independent-particle optics, 2 runs (28 atoms, 32 k-points): 36 s (1 k-point for the optics, 58 empty bands) and 14 min (111 empty bands) on 4 vCPUs (AMD EPYC).", "Together these used 90 vCPU-minutes."]}}